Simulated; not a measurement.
{"formula": "Ba2ZnHfS5", "space_group": "Cmc2_1", "property": "infrared spectrum", "method": {"name": "r²SCAN+rVV10, from the harmonic vibrations at Γ and the Born charges, with the response to a field in r²SCAN", "program": "dft", "known_error": "In our tests of r²SCAN on 200 measured infrared and Raman lines of 41 crystals, half of the frequencies were within 1.6% and nine in ten within 7%, soft ones worst, but no intensity was compared with a measurement."}, "notes": ["By symmetry, the optical modes are 9A2, seen in Raman spectra alone; and 17A1 + 8B1 + 17B2, seen in both Raman and infrared spectra.", "Only a few kinds of bond are examined in naming a mode's motion, so it may also stretch others.", "The lines are at their harmonic, transverse frequencies. Stability away from Γ wasn't calculated. Intensities are areas, averaged over directions and for a mole of the formula as it's written. A relative one has the largest as 100, and is null where symmetry forbids the line. Brackets give the direction of the field that is absorbed. Only the main shares of the kinetic energy are given.", "The values leave out spin–orbit coupling.", "The remaining notes are on the crystal's structure and ground state.", "The gap in r²SCAN+rVV10 is typically 20 to 30% too narrow, by our tests."], "values": {"infrared_active_lines": 42, "strongest_line_cm-1": 150, "its_intensity_km_per_mol": 1054, "total_intensity_km_per_mol": 3869, "highest_polar_longitudinal_frequency_cm-1": 352, "lines": [{"frequency_cm-1": 40, "symmetry": "A2", "relative_intensity": null, "raman_active": true, "kinetic_energy": "Hf 92%"}, {"frequency_cm-1": 44, "symmetry": "A1 (∥ c)", "relative_intensity": 1, "raman_active": true, "kinetic_energy": "Hf 35%, Ba 29%, S 25%"}, {"frequency_cm-1": 50, "symmetry": "B1 (∥ a)", "relative_intensity": 15, "raman_active": true, "kinetic_energy": "Hf 71%, Ba 23%"}, {"frequency_cm-1": 52, "symmetry": "B2 (∥ b)", "relative_intensity": 0, "raman_active": true, "kinetic_energy": "Ba 71%, Hf 17%"}, {"frequency_cm-1": 54, "symmetry": "A1 (∥ c)", "relative_intensity": 0, "raman_active": true, "kinetic_energy": "Ba 62%"}, {"frequency_cm-1": 64, "symmetry": "A2", "relative_intensity": null, "raman_active": true, "kinetic_energy": "Ba 88%"}, {"frequency_cm-1": 65, "symmetry": "A1 (∥ c)", "relative_intensity": 0, "raman_active": true, "kinetic_energy": "Zn 49%, Ba 37%"}, {"frequency_cm-1": 76, "symmetry": "A2", "relative_intensity": null, "raman_active": true, "kinetic_energy": "Zn 62%, S 24%"}, {"frequency_cm-1": 76, "symmetry": "B2 (∥ b)", "relative_intensity": 0, "raman_active": true, "kinetic_energy": "Hf 35%, Zn 30%, Ba 21%"}, {"frequency_cm-1": 78, "symmetry": "B2 (∥ b)", "relative_intensity": 2, "raman_active": true, "kinetic_energy": "Zn 60%, S 23%"}, {"frequency_cm-1": 80, "symmetry": "B1 (∥ a)", "relative_intensity": 5, "raman_active": true, "kinetic_energy": "Zn 57%, Ba 22%, S 20%"}, {"frequency_cm-1": 80, "symmetry": "A1 (∥ c)", "relative_intensity": 5, "raman_active": true, "kinetic_energy": "Ba 41%, S 26%, Zn 26%"}, {"frequency_cm-1": 82, "symmetry": "A2", "relative_intensity": null, "raman_active": true, "kinetic_energy": "Ba 87%"}, {"frequency_cm-1": 87, "symmetry": "B2 (∥ b)", "relative_intensity": 0, "raman_active": true, "kinetic_energy": "Ba 45%, Zn 27%"}, {"frequency_cm-1": 90, "symmetry": "B1 (∥ a)", "relative_intensity": 0, "raman_active": true, "kinetic_energy": "Ba 97%"}, {"frequency_cm-1": 92, "symmetry": "B2 (∥ b)", "relative_intensity": 2, "raman_active": true, "kinetic_energy": "Ba 44%, Hf 30%, S 17%"}, {"frequency_cm-1": 105, "symmetry": "B2 (∥ b)", "relative_intensity": 2, "raman_active": true, "kinetic_energy": "Ba 85%"}, {"frequency_cm-1": 107, "symmetry": "A1 (∥ c)", "relative_intensity": 0, "raman_active": true, "kinetic_energy": "Zn 34%, Hf 28%, S 23%"}, {"frequency_cm-1": 109, "symmetry": "A1 (∥ c)", "relative_intensity": 2, "raman_active": true, "kinetic_energy": "Ba 65%, Hf 22%"}, {"frequency_cm-1": 126, "symmetry": "A1 (∥ c)", "relative_intensity": 2, "raman_active": true, "kinetic_energy": "Ba 88%"}, {"frequency_cm-1": 138, "symmetry": "B2 (∥ b)", "relative_intensity": 0, "raman_active": true, "kinetic_energy": "Ba 67%"}, {"frequency_cm-1": 150, "symmetry": "B1 (∥ a)", "relative_intensity": 100, "raman_active": true, "kinetic_energy": "S 86%"}, {"frequency_cm-1": 156, "symmetry": "A2", "relative_intensity": null, "raman_active": true, "kinetic_energy": "S 90%"}, {"frequency_cm-1": 186, "symmetry": "A1 (∥ c)", "relative_intensity": 3, "raman_active": true, "kinetic_energy": "S 89%"}, {"frequency_cm-1": 187, "symmetry": "B2 (∥ b)", "relative_intensity": 1, "raman_active": true, "kinetic_energy": "S 94%"}, {"frequency_cm-1": 193, "symmetry": "B1 (∥ a)", "relative_intensity": 0, "raman_active": true, "kinetic_energy": "S 99%"}, {"frequency_cm-1": 195, "symmetry": "A2", "relative_intensity": null, "raman_active": true, "kinetic_energy": "S 95%"}, {"frequency_cm-1": 201, "symmetry": "B2 (∥ b)", "relative_intensity": 66, "raman_active": true, "kinetic_energy": "S 75%, Hf 18%"}, {"frequency_cm-1": 207, "symmetry": "A2", "relative_intensity": null, "raman_active": true, "kinetic_energy": "S 91%"}, {"frequency_cm-1": 207, "symmetry": "B1 (∥ a)", "relative_intensity": 29, "raman_active": true, "kinetic_energy": "S 87%"}, {"frequency_cm-1": 209, "symmetry": "A1 (∥ c)", "relative_intensity": 15, "raman_active": true, "kinetic_energy": "S 76%, Hf 22%"}, {"frequency_cm-1": 217, "symmetry": "A1 (∥ c)", "relative_intensity": 2, "raman_active": true, "kinetic_energy": "S 84%"}, {"frequency_cm-1": 224, "symmetry": "B2 (∥ b)", "relative_intensity": 0, "raman_active": true, "kinetic_energy": "S 90%"}, {"frequency_cm-1": 226, "symmetry": "A1 (∥ c)", "relative_intensity": 34, "raman_active": true, "kinetic_energy": "S 77%, Hf 19%"}, {"frequency_cm-1": 233, "symmetry": "A2", "relative_intensity": null, "raman_active": true, "kinetic_energy": "S 98%"}, {"frequency_cm-1": 235, "symmetry": "B1 (∥ a)", "relative_intensity": 6, "raman_active": true, "kinetic_energy": "S 99%"}, {"frequency_cm-1": 237, "symmetry": "B2 (∥ b)", "relative_intensity": 1, "raman_active": true, "kinetic_energy": "S 93%"}, {"frequency_cm-1": 245, "symmetry": "A1 (∥ c)", "relative_intensity": 0, "raman_active": true, "kinetic_energy": "S 95%"}, {"frequency_cm-1": 250, "symmetry": "B2 (∥ b)", "relative_intensity": 25, "raman_active": true, "kinetic_energy": "S 96%"}, {"frequency_cm-1": 259, "symmetry": "A1 (∥ c)", "relative_intensity": 0, "raman_active": true, "kinetic_energy": "S 96%"}, {"frequency_cm-1": 265, "symmetry": "B2 (∥ b)", "relative_intensity": 6, "raman_active": true, "kinetic_energy": "S 91%"}, {"frequency_cm-1": 275, "symmetry": "A1 (∥ c)", "relative_intensity": 9, "raman_active": true, "kinetic_energy": "S 84%"}, {"frequency_cm-1": 282, "symmetry": "B2 (∥ b)", "relative_intensity": 5, "raman_active": true, "kinetic_energy": "S 83%"}, {"frequency_cm-1": 288, "symmetry": "A1 (∥ c)", "relative_intensity": 0, "raman_active": true, "kinetic_energy": "S 95%"}, {"frequency_cm-1": 294, "symmetry": "A2", "relative_intensity": null, "raman_active": true, "kinetic_energy": "S 80%, Zn 20%", "motion": "stretches Zn–S"}, {"frequency_cm-1": 295, "symmetry": "B1 (∥ a)", "relative_intensity": 7, "raman_active": true, "kinetic_energy": "S 80%, Zn 20%", "motion": "stretches Zn–S"}, {"frequency_cm-1": 302, "symmetry": "B2 (∥ b)", "relative_intensity": 2, "raman_active": true, "kinetic_energy": "S 93%"}, {"frequency_cm-1": 329, "symmetry": "A1 (∥ c)", "relative_intensity": 5, "raman_active": true, "kinetic_energy": "S 88%"}, {"frequency_cm-1": 329, "symmetry": "B2 (∥ b)", "relative_intensity": 7, "raman_active": true, "kinetic_energy": "S 97%"}, {"frequency_cm-1": 334, "symmetry": "A1 (∥ c)", "relative_intensity": 3, "raman_active": true, "kinetic_energy": "S 83%", "motion": "stretches Zn–S"}, {"frequency_cm-1": 348, "symmetry": "B2 (∥ b)", "relative_intensity": 1, "raman_active": true, "kinetic_energy": "S 69%, Zn 29%", "motion": "stretches Zn–S"}]}, "structure": {"cell": {"a": 3.94, "b": 17.849, "c": 12.592}, "sites": [["Ba", "4a", 0, 0.1128, 0], ["Ba", "4a", 0, 0.1273, 0.3781], ["Zn", "4a", 0, 0.443, 0.2429], ["Hf", "4a", 0, 0.2086, 0.6736], ["S", "4a", 0, 0.0627, 0.6437], ["S", "4a", 0, 0.2881, 0.0408], ["S", "4a", 0, 0.3063, 0.3105], ["S", "4a", 0, 0.3457, 0.6857], ["S", "4a", 0, 0.499, 0.4028]], "relaxed_in": "r²SCAN+rVV10", "starting_structure": "a calculated one from the Alexandria database"}, "ground_state": {"method": "r²SCAN+rVV10", "program": "dft", "energy_above_hull_meV_per_atom": 33, "magnetic_order": "none"}, "notes_on_the_results": {"notes": ["The Born charges, as means over directions and each element's atoms, are 2.77 for Ba, 1.78 for Zn, 4.85 for Hf and −2.44 for S. A line's dipole needn't follow from the mean Born charges, since their principal values run from 2.34 to 3.53 for Ba, from 1.15 to 2.10 for Zn, from 2.94 to 6.91 for Hf and from −4.03 to −1.36 for S."]}, "run_times": {"this_property": ["r²SCAN+rVV10 finite-difference Γ-point phonons with their ground state (18 atoms, 81 k-points): 11 min on 16 vCPUs (Intel Xeon).", "r²SCAN DFPT permittivity and Born charges with their ground state (18 atoms, 81 k-points, further k-points of its own for the field's response): 66 s on 16 vCPUs (AMD EPYC).", "Together these used 3.2 vCPU-hours."]}}